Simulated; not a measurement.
{"formula": "Ba2AuIn3Ga4", "space_group": "P-4m2", "property": "electric field gradients and quadrupole couplings", "method": {"name": "r²SCAN", "program": "dft", "known_error": "These runs use's own PAW data, which differ from the ground state's."}, "notes": ["The gradients are for atoms at rest. Vzz is the tensor's principal value of largest size. A coupling is the size of eQVzz/h, for the isotope's tabulated quadrupole moment Q (Stone, IAEA, INDC(NDS)-0833, 2021). A site's number counts its element's sites in the structure's order.", "Spin–orbit coupling is left out, which can move the gradients at and beside Au and In. In our tests it moved some heavy elements' by next to nothing, and Bi's in Bi₂Se₃ by over half."], "structure": {"cell": {"a": 4.732, "c": 11.31}, "sites": [["Ba", "2g", 0, 0.5, 0.2472], ["Au", "1a", 0, 0, 0], ["In", "1b", 0.5, 0.5, 0], ["In", "2g", 0, 0.5, 0.6319], ["Ga", "1c", 0.5, 0.5, 0.5], ["Ga", "1d", 0, 0, 0.5], ["Ga", "2g", 0, 0.5, 0.8763]], "relaxed_in": "r²SCAN", "starting_structure": "a calculated one from the Alexandria database"}, "values": {"sites": {"Ba": {"Vzz_1e21_V_per_m2": -2.63, "asymmetry": 0.51, "isotope": "137Ba", "quadrupole_coupling_size_MHz": 15.0, "highest_NQR_line_MHz": 7.83}, "Au": {"Vzz_1e21_V_per_m2": -6.85, "asymmetry": 0.0, "Vzz_axis": "along c", "isotope": "197Au", "quadrupole_coupling_size_MHz": 90.5, "highest_NQR_line_MHz": 45.3}, "In1": {"Vzz_1e21_V_per_m2": -9.71, "asymmetry": 0.0, "isotope": "115In", "quadrupole_coupling_size_MHz": 181, "highest_NQR_line_MHz": 30.2}, "In2": {"Vzz_1e21_V_per_m2": -1.07, "asymmetry": 0.42, "isotope": "115In", "quadrupole_coupling_size_MHz": 20.0, "highest_NQR_line_MHz": 3.28}, "Ga1": {"Vzz_1e21_V_per_m2": -6.18, "asymmetry": 0.0, "isotope": "69Ga", "quadrupole_coupling_size_MHz": 25.6, "highest_NQR_line_MHz": 12.8}, "Ga2": {"Vzz_1e21_V_per_m2": -5.5, "asymmetry": 0.0, "isotope": "69Ga", "quadrupole_coupling_size_MHz": 22.8, "highest_NQR_line_MHz": 11.4}, "Ga3": {"Vzz_1e21_V_per_m2": -1.28, "asymmetry": 0.18, "isotope": "69Ga", "quadrupole_coupling_size_MHz": 5.28, "highest_NQR_line_MHz": 2.65}}}, "ground_state": {"method": "r²SCAN", "program": "dft", "energy_above_hull_meV_per_atom": 62, "magnetic_order": "none"}, "notes_on_the_results": {"notes": ["By Löwdin's projections in the DFT code, Au's d orbitals hold 9.63 electrons, and dxy + dx²−y² − (dxz + dyz)/2 − dz² is 0.00, with z along the axis of Vzz. These counts move charge from anions to cations, so they compare only between sites with like neighbours, and to about 0.03 electron. A positive imbalance makes Vzz more positive, but uneven p orbitals, which aren't counted, often outweigh it.", "The gradient at Au is less sure than the known error says. Those of linear gold(I) were 11 to 38% too small, and those of square-planar gold(III) up to 1.9 mm/s off, most of all where the measured one is near zero.", "At Ba, In1, In2, Ga1, Ga2 and Ga3, a coarser mesh of k-points may change the gradient by up to a quarter, or by 0.04 × 10²¹ V/m² where it is small."]}, "run_times": {"this_property": ["r²SCAN single point with electric field gradients (10 atoms, 1,440 k-points): 3.2 min on 4 vCPUs (Intel Xeon).", "r²SCAN single point with electric field gradients on a coarser k-mesh as a check (10 atoms, 726 k-points): 48 s on 4 vCPUs (Intel Xeon).", "r²SCAN single point (10 atoms, 384 k-points): 57 s on 4 vCPUs (AMD EPYC).", "Together these used 20 vCPU-minutes."]}}